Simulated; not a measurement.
{"formula": "YPd12In3", "space_group": "P4/mmm", "property": "plasma frequency and Fermi velocity", "method": {"name": "r²SCAN", "program": "The DFT code and BoltzTraP2 26.3.1", "known_error": "In our tests on 28 metals, its plasma frequencies missed the measured ones by 13% in the median and were mostly too high, most of all in the magnets Fe and FeSn, at 1.7 and 2.6 times the measured."}, "notes": ["BoltzTraP2 interpolated the bands from 1309 irreducible k-points. The sums over the Fermi surface are at 300 K, without spin–orbit coupling. The plasma frequency is Drude's, unscreened. All electrons are taken to have one mean free path λ, which isn't calculated. Correlations that make electrons heavier are left out."], "values": {"plasma_frequency_eV": 3.76, "rms_fermi_velocity_1e5_m_per_s": 3.56, "resistivity_times_mean_free_path_1e-16_ohm_m2": 14.7, "lowest_plasma_frequency_eV": 2.93, "highest_plasma_frequency_eV": 4.11, "resistivity_times_mean_free_path_along_best_axis_1e-16_ohm_m2": 12.8, "resistivity_times_mean_free_path_along_worst_axis_1e-16_ohm_m2": 20.7}, "structure": {"cell": {"a": 4.035, "c": 16.011}, "sites": [["Y", "1a", 0, 0, 0], ["Pd", "1c", 0.5, 0.5, 0], ["Pd", "1d", 0.5, 0.5, 0.5], ["Pd", "2h", 0.5, 0.5, 0.2525], ["Pd", "4i", 0, 0.5, 0.1306], ["Pd", "4i", 0, 0.5, 0.3769], ["In", "1b", 0, 0, 0.5], ["In", "2g", 0, 0, 0.2549]], "relaxed_in": "r²SCAN", "starting_structure": "a calculated one from the Alexandria database"}, "ground_state": {"method": "r²SCAN", "program": "dft", "energy_above_hull_meV_per_atom": 23, "magnetic_order": "none"}, "notes_on_the_results": {"notes": ["The plasma frequency is 4.11 eV in the ab plane and 2.93 along c, with a root mean square of 3.76. On their own k-mesh, these sums have 0.70 states per eV and atom at the Fermi level.", "The resistivity times λ is 12.8 × 10⁻¹⁶ Ω m² in the ab plane and 20.7 along c, with a harmonic mean of 14.7."]}, "run_times": {"this_property": ["r²SCAN single point with band energies, 11 runs (16 atoms, 196 k-points): from 23 s (bands at 90 k-points) to 80 s (bands at 320 k-points) on 16 vCPUs (Intel Xeon), summing to 9.1 min.", "BoltzTraP2, band interpolation and Boltzmann transport, 5 runs (16 atoms): from 5 s (12 bands, 40 irreducible k-points) to 20 s (12 bands, 1,309 irreducible k-points) on 4 vCPUs (AMD EPYC), summing to 46 s.", "Together these used 2.5 vCPU-hours."]}}